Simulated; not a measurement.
{"formula": "Li5PuO6", "space_group": "C2/m", "property": "electric field gradients and quadrupole couplings", "method": {"name": "r²SCAN+U (U = 1 eV on Pu)", "program": "dft", "known_error": "In our tests on 74 crystals, none a known magnet or with a U, 83 quadrupole couplings lay typically 10% from the measured ones, but small ones can be far off, and in four salts with nearly degenerate d orbitals Fe's Mössbauer splittings were mostly 1.6 to 3 times too large."}, "notes": ["The gradients are for atoms at rest. Vzz is the tensor's principal value of largest size. A coupling is the size of eQVzz/h, for the isotope's tabulated quadrupole moment Q (Stone, IAEA, INDC(NDS)-0833, 2021). A site's number counts its element's sites in the structure's order.", "Spin–orbit coupling is left out, which can move the gradients at and beside Pu. In our tests it moved some heavy elements' by next to nothing, and Bi's in Bi₂Se₃ by over half.", "The gradients are those of the magnetic state, whose order, uneven filling of the orbitals or slight distortion can give a site a gradient or an asymmetry that the structure's symmetry forbids. Where it makes a site's atoms differ, the largest is given. An NQR line leaves out the hyperfine field of that order, which would split it.", "The remaining notes are on the crystal's structure and ground state.", "With spin–orbit coupling a gap in r²SCAN+U is usually too narrow, so it needn't be nearer the real one than the gap without.", "r²SCAN+U can choose the wrong magnetic order, or give one to a crystal that really has none."], "caution": "The crystal's structure or ground state is in some doubt; see the notes after the results.", "structure": {"cell": {"a": 5.174, "b": 8.988, "c": 5.134, "beta": 109.42}, "sites": [["Li", "2a", 0, 0, 0], ["Li", "4g", 0, 0.3191, 0], ["Li", "4h", 0, 0.1675, 0.5], ["Pu", "2d", 0, 0.5, 0.5], ["O", "4i", 0.2639, 0, 0.7301], ["O", "8j", 0.2375, 0.3422, 0.7425]], "relaxed_in": "r²SCAN+U (U = 1 eV on Pu)", "starting_structure": "a calculated one from the Alexandria database"}, "values": {"sites": {"Li1": {"Vzz_1e21_V_per_m2": 0.109, "asymmetry": 0.62, "Vzz_axis": "towards a neighbouring O", "isotope": "7Li", "quadrupole_coupling_size_MHz": 0.106, "highest_NQR_line_MHz": 0.056}, "Li2": {"Vzz_1e21_V_per_m2": -0.074, "asymmetry": 0.19, "Vzz_axis": "at 15° to its shortest bond (to O)", "isotope": "7Li", "quadrupole_coupling_size_MHz": 0.071, "highest_NQR_line_MHz": 0.036}, "Li3": {"Vzz_1e21_V_per_m2": -0.029, "asymmetry": 0.12, "Vzz_axis": "at 60° to its shortest bond (to O)", "isotope": "7Li", "quadrupole_coupling_size_MHz": 0.028, "highest_NQR_line_MHz": 0.014}, "Pu": {"Vzz_1e21_V_per_m2": null}, "O1": {"Vzz_1e21_V_per_m2": 5.06, "asymmetry": 0.15, "isotope": "17O", "quadrupole_coupling_size_MHz": 3.13, "highest_NQR_line_MHz": 0.936}, "O2": {"Vzz_1e21_V_per_m2": 4.63, "asymmetry": 0.13, "isotope": "17O", "quadrupole_coupling_size_MHz": 2.87, "highest_NQR_line_MHz": 0.857}}}, "ground_state": {"method": "r²SCAN+U", "program": "dft", "energy_above_hull_meV_per_atom": 0, "magnetic_order": "antiferromagnetic", "kind_of_order_is_decided_in_this_method": false}, "notes_on_the_results": {"notes": ["In 10²¹ V/m², Vzz comes out as +19.4 (asymmetry 0.33) at Pu. That isn't given as a value, since the f shell may be partly filled, and this calculation can't be relied on for which of its orbitals are filled.", "The remaining notes are on the crystal's structure and ground state.", "The ground state's moments on plutonium are the spins alone, without the orbital moments that spin–orbit coupling brings. The real moments on plutonium, and their order, may be quite different, or they may vanish.", "The magnetic order is undecided, since the lowest states are too close to rank with confidence.", "The gap depends on the order: in r²SCAN+U and on the same k-points, another state, with a net moment of 1.0 μB per formula unit, has a gap that is 0.11 eV narrower.", "The electrons with a U may settle in several states, and this is the lowest that a search found in this cell."]}, "run_times": {"this_property": ["r²SCAN+U single point with electric field gradients (24 atoms, 196 k-points, spin-polarised): 12 s on 16 vCPUs (AMD EPYC)."]}}